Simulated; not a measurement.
{"formula": "Bi2MgInO6", "space_group": "R3", "property": "effective masses", "method": {"name": "r²SCAN without spin–orbit coupling or phonons, as the bare bands' conductivity masses, averaged over each edge's carriers at 300 K", "program": "The DFT code and BoltzTraP2 26.3.1", "known_error": "We have no test on magnets or on bands as narrow as its holes', whose masses depend strongly on the functional, and whose real carriers often hop as small polarons."}, "notes": ["A carrier's mass is the harmonic mean over directions.", "The distance to the next band is the least at one k-point, among the states within 0.1 eV of the edge.", "A density-of-states mass is that of one band with both spins which would hold as many carriers.", "The moments are held in their order, which a real crystal may have lost at 300 K. Another order, even of nearly the same energy, can halve or double a heavy mass.", "Coordinates of k are in the reciprocal axes of the conventional cell.", "The remaining notes are on the crystal's structure and ground state.", "The gap of an oxide of Zn, Cd, In or tetravalent Sn in r²SCAN is often half the real one.", "r²SCAN can choose the wrong magnetic order, or give one to a crystal that really has none."], "caution": "Some of these results are doubtful; see the notes after them.", "values": {"electron_mass_mₑ": 1.8, "electron_masses_by_direction_mₑ": {"in the ab plane": 1.4, "along c": 3.8}, "electron_density_of_states_mass_mₑ": 1.1, "effective_density_of_conduction_states_at_300_K_per_cm3": 2.7e+19, "conduction_bottom_at": "Γ", "distance_to_the_next_conduction_band_of_its_spin_eV": 3.98, "distance_to_the_conduction_bottom_of_the_other_spin_eV": 3.33, "hole_mass_mₑ": 3.8, "hole_masses_by_direction_mₑ": {"in the ab plane": 4.0, "along c": 3.3}, "hole_density_of_states_mass_mₑ": 9.9, "effective_density_of_valence_states_at_300_K_per_cm3": 7.8e+20, "valence_top_at": "near k = (0.03, 0.27, 1.47)", "distance_to_the_next_valence_band_of_its_spin_eV": 0.08, "distance_to_the_valence_top_of_the_other_spin_eV": 0.01}, "structure": {"cell": {"a": 5.666, "c": 14.565}, "sites": [["Bi", "3a", 0, 0, 0], ["Bi", "3a", 0, 0, 0.4911], ["Mg", "3a", 0, 0, 0.7106], ["In", "3a", 0, 0, 0.2133], ["O", "9b", 0.063, 0.6969, 0.2771], ["O", "9b", 0.0782, 0.3586, 0.7733]], "relaxed_in": "r²SCAN", "starting_structure": "a calculated one from the Alexandria database"}, "ground_state": {"method": "r²SCAN", "program": "dft", "energy_above_hull_meV_per_atom": 85, "magnetic_order": "ferromagnetic", "kind_of_order_is_decided_in_this_method": false}, "notes_on_the_results": {"notes": ["The gap of these bands, 0.28 eV, is well under HSE06's, 0.86, so their edges may be other states than the real ones, or have other shapes.", "The remaining notes are on the crystal's structure and ground state.", "The magnetic order is undecided, since the lowest states are too close to rank with confidence.", "The gap depends on the order: in r²SCAN and on the same k-points, another state, with opposed spins and no net moment, has a gap that is 0.08 eV wider.", "By the formula's charges, its Bi has a partly filled s shell, so in the real crystal those ions may split into two valences, and have no moments. In our tests the lowest forms of BaBiO₃, SrBiO₃ and BiO₂ had two Bi sites and no moments."]}, "run_times": {"this_property": ["r²SCAN single point with band energies, 6 runs (10 atoms, 392 k-points, spin-polarised): from 11 s (bands at 1 k-point) to 33 s (bands at 320 k-points) on 16 vCPUs (AMD EPYC), summing to 2.4 min.", "BoltzTraP2, band interpolation and Boltzmann transport (10 atoms, 4 bands, 588 irreducible k-points): 8 s on 4 vCPUs (AMD EPYC).", "Together these used 39 vCPU-minutes."]}}